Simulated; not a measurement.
{"formula": "In5Sb", "space_group": "Cmmm", "property": "Bader charges", "method": {"name": "r²SCAN, with Bader's analysis of the density", "program": "our DFT code", "known_error": "In our tests on over 100 crystals, our DFT code's and VASP's mean charges of an element differed by 0.01 e in the median, and by about 0.3 e at most, in perchlorates, where our DFT code's match a calculation with all the electrons."}, "notes": ["Sites are numbered by element in the order of the structure's list, and are given only where an element's atoms differ by 0.05 e or more.", "A Bader charge is not an oxidation state: in a salt it's usually smaller, and in an alloy it also counts how the atoms share the space.", "Our own script averages the atoms' charges, and gives any maximum of the density on a bond between two like atoms of a non-metal or metalloid to those atoms.", "Electrons between the atoms, as in an electride, count as an atom's unless the density has a maximum there.", "The values leave out spin–orbit coupling."], "values": {"mean_charges_e": {"In": 0.08, "Sb": -0.38}, "charges_of_unlike_sites_e": {"In1": 0.17, "In2": -0.01, "In3": 0.12}, "mean_basin_volumes_Å3": {"In": 26.6, "Sb": 30.9}}, "structure": {"cell": {"a": 3.156, "b": 17.069, "c": 6.094}, "sites": [["In", "2a", 0, 0, 0], ["In", "4i", 0, 0.3321, 0], ["In", "4j", 0, 0.3361, 0.5], ["Sb", "2d", 0, 0, 0.5]], "relaxed_in": "r²SCAN", "starting_structure": "a calculated one from the Alexandria database"}, "ground_state": {"method": "r²SCAN", "program": "our DFT code", "energy_above_hull_meV_per_atom": 100, "magnetic_order": "none"}, "notes_on_the_results": {"notes": ["The remaining notes are on the crystal's structure and ground state.", "The crystal's relaxation began in space group Amm2 with 6 atoms in the primitive cell, and ended within 0.03 Å of the higher symmetry of space group Cmmm."]}, "run_times": {"this_property": ["Our DFT code, r²SCAN single point with Bader charges (6 atoms, 640 k-points): 48 s on 4 vCPUs (Intel Xeon)."]}}